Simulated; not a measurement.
{"subject": "A step of wet etching: the Si–O bond of Si(OSiH₃)(OH)₂–OSiH₃, attacked in water by OH⁻, with 3 further water molecules", "context": "The cluster is a free molecule that stands for one site of SiO₂, with no lattice to hold it. The etchant is met in TMAH, KOH and ammonia baths. Clusters and etchants are crossed systematically, so this needn't be a workable etch, and one step's rate isn't a film's etch rate.", "cluster_smiles": "O[Si:1](O)(O[SiH3])[O:2][SiH3]", "etchant_smiles": "[OH-:3]", "numbered_atoms": "1 is the centre, 2 leaves it, and 3 or an atom like it attacks. Protons on N, O, S and halogens are free to move, so the names are of the starting forms.", "total_charge": -1, "method": {"search": "A learned potential (OrbMol-v2), with a correction for the solvent that we fitted to DFT, searched at random for the complexes, intermediates and saddles, with protons passing directly or by way of the other molecules. It kept only paths on which the named etchant breaks the named bond, though a water may bind the centre too, and which leave the cluster's other bonds whole. So an attack by another of the molecules, on another bond or on a capping group may be faster. Most of that search ran on a quicker network that we taught to copy the potential, which then refined the lowest. All structures are closed shells, so no path by way of radicals, or of the solid's own electrons and holes, was searched.", "structures_and_vibrations": "B3LYP-D4 in PySCF, in a C-PCM continuum of water with SMD's radii (but at least 2 Å for metals), then converged the lowest candidates, followed each saddle downhill to both its ends by relaxations in short steps, and gave the vibrations, by differences of its forces. Its basis is def2-SVP on H to F, and def2-TZVP on heavier atoms without the main groups' f functions, with diffuse functions on N, chalcogens and halogens. Every structure, vibration and energy here is from DFT or beyond. ", "energies": "Final energies are single points by PySCF, in the def2-TZVPD basis with density fitting, in SMD's continuum of water at 25 °C, with SMD18's radii for Br and I and at least 2 Å for each metal. Elements past Kr have def2's scalar-relativistic core potentials, and there is no other relativity, no spin–orbit coupling and no counterpoise correction. The second continuum is C-PCM, with 1.2 times the van der Waals radii (1.32 Å for H, and at least 2.4 Å for metals) and no surface tensions. The values in a vacuum are on the same structures. There most ions with two or more negative charges don't bind their last electrons, which only the basis holds in. CCSD(T) is a composite estimate of its basis limit in a vacuum, with ωB97M-V's solvation energy added: Hartree–Fock in quadruple zeta, MP2's correlation extrapolated from triple and quadruple zeta (both by PySCF), and Psi4's DLPNO-CCSD(T) less its local MP2 in triple zeta, with its normal cut-offs, but for a tight one on pairs and looser ones on triples. The bases are jun-cc-pV(n+d)Z for H, B to F and Al to Cl, cc-pwCVnZ for the d block, and aug-cc-pwCVnZ less its highest diffuse shell for the heavier p block, with core potentials from Cu on. The d block's outer cores and the heavier p block's d shells are correlated, and other cores are frozen. On 14 small reactions of ours, the local approximation was 0.014 eV (0.6% of their mean size) from canonical CCSD(T) on average, and at most 0.04 eV (3%), and bound every complex a little too weakly.", "charges_and_bond_orders": "Charges, Wiberg's bond orders (both in intrinsic atomic orbitals) and frontier levels are ωB97M-V's in SMD. Atoms are numbered by their lines in that point's own structure, and angles are in degrees.", "free_energies": "A free energy adds to each method's energy the zero-point and thermal terms of a rigid rotor and harmonic oscillator, with Grimme's free-rotor entropy for soft modes, at 1 mol/L. Each state is the lowest arrangement that was found for it, with no symmetry number or entropy of conformers, so values are for one bond. Changes of conformer and of hydrogen bonds, the moves of protons away from an intermediate's centre or within the reactants' and products' complexes, and a metal's uptake of water are all taken to be fast.", "barriers_and_rates": "The barrier is the largest rise in free energy along the path, from the separate reactants, their complex, or any intermediate that is reached before that rise's top. B3LYP-D4, with estimated thermal terms, judges which minima off the path are so reached. But where such a minimum seemed deep enough to raise the barrier, and its way in lay within about 30 kJ/mol of that top, ωB97M-V at 25 °C settles it for all methods. Every method's barrier is along the path that is lowest by ωB97M-V, which needn't be its own lowest. Rates are Eyring's, with no tunnelling or recrossing. The continuum is that of pure water at 25 °C at every temperature, which is a rough stand-in for a hot or concentrated bath, and its own entropy is counted in the energy. Bringing molecules together costs a gas's entropy here, so a barrier from the separate reactants probably grows too fast with temperature, by roughly 15 kJ/mol in 100 K, and these rates give no reliable activation energy."}, "known_errors": "These calculations missed their check against measurements, in every method. On 31 measured rates of molecules in water, ωB97M-V's barriers are 13 kJ/mol (17%) off on average, which is over a hundredfold in rate. It orders 49 of 53 clearly different pairs of molecules' rates rightly, but its differences are about as far off as the measured ones are large. Against 19 etch rates of Si, Ge and their compounds, each taken as one site's barrier, it's 27 kJ/mol (30%) off, and orders only 16 of 21 clear pairs rightly, so it doesn't predict selectivities. Its 22 activation energies are 30 kJ/mol (51%) too low on average. No molecule tested an oxidation, fluoride's attack on Si, or any bond of Si or Ge but Si–O, and nothing tested HfO₂, ZrO₂, a low-k film or any III–V compound but AlN. For Si–O bonds, ωB97M-V's barriers are 13 kJ/mol (19%) too high on average for four methylsiloxanes with H₃O⁺ and OH⁻, but 30 (30%) too low against six etch rates of silica. Water's own path also runs in such a bath, so a barrier above water's doesn't mean that this etchant slows the step. In our own tests, three new searches in place of the one, with an earlier and less thorough way of following them up, moved 102 barriers by 4 kJ/mol (6%) on average, 13 of them by over 10, and by at most 26. Converging and vibrating the structures again in a triple-zeta basis on every atom moved 21 smaller cases' barriers by 1.2 kJ/mol (1.4%) on average, and by at most 4. The forces leave out the grid's response. Adding it, on a finer grid, moved 34 structures' free energies by 0.3 kJ/mol on average (0.4% of a typical barrier), and by at most 3.", "separate_reactants": {"about": "The zero of every level is the cluster alone at 1 mol/L, and the etchant together with its waters at 1 mol/L, each in the continuum.", "cluster": {"centre": "Si2", "centre's_charge": 1.96, "centre's_neighbours": [{"atoms": "Si2–O6", "group": "O(Si), which leaves", "length_ang": 1.619, "bond_order": 0.73, "charge": -1.02, "hydrogen_bonds_accepted": 0}, {"atoms": "Si2–O1", "group": "OH", "length_ang": 1.633, "bond_order": 0.76, "charge": -0.91, "hydrogen_bonds_accepted": 0, "angle_from_the_leaving_atom": 105}, {"atoms": "Si2–O3", "group": "OH", "length_ang": 1.636, "bond_order": 0.75, "charge": -0.91, "hydrogen_bonds_accepted": 0, "angle_from_the_leaving_atom": 112}, {"atoms": "Si2–O4", "group": "O(Si)", "length_ang": 1.619, "bond_order": 0.72, "charge": -1.02, "hydrogen_bonds_accepted": 0, "angle_from_the_leaving_atom": 111}], "highest_filled_eV": -11.099, "lowest_empty_eV": 0.637, "imaginary_modes_counted_as_real_per_cm": ["16i"]}, "etchant_with_its_waters": {"molecules": "OH⁻ + 3 H₂O", "highest_filled_eV": -9.85}}, "mechanism": "associative: the centre takes a new group, and the bond breaks afterwards", "lowest_path_found": [{"point": "the reactants' complex", "molecules": "Si₃H₇O₄⁻ + 4 H₂O", "free_energy_at_25_C_kJ_per_mol": {"ωB97M-V": -15.1, "PBE0-D3(BJ)": -17.4, "r²SCAN-D4": -21.2, "LC-ωPBE-D3(BJ)": -9.5, "CCSD(T)": -12.3, "ωB97M-V in C-PCM": -17.4}, "energy_without_thermal_terms_by_ωB97M-V_kJ_per_mol": -94.4, "centre": "Si2", "centre's_charge": 1.87, "centre's_neighbours": [{"atoms": "Si2–O6", "group": "O(Si), which leaves", "length_ang": 1.653, "bond_order": 0.67, "charge": -1.03, "hydrogen_bonds_accepted": 0}, {"atoms": "Si2–O1", "group": "O", "length_ang": 1.582, "bond_order": 0.98, "charge": -1.09, "hydrogen_bonds_accepted": 2, "angle_from_the_leaving_atom": 113}, {"atoms": "Si2–O3", "group": "OH", "length_ang": 1.65, "bond_order": 0.73, "charge": -0.95, "hydrogen_bonds_accepted": 0, "angle_from_the_leaving_atom": 104}, {"atoms": "Si2–O4", "group": "O(Si)", "length_ang": 1.661, "bond_order": 0.65, "charge": -1.03, "hydrogen_bonds_accepted": 0, "angle_from_the_leaving_atom": 104}]}, {"point": "saddle 1", "what": "Between the two ends of its descents, Si2–O9 forms and H13 moves from O9 to O3.", "unstable_mode_per_cm": "169i", "that_mode_mostly_changes": ["Si2–O9"], "free_energy_at_25_C_kJ_per_mol": {"ωB97M-V": 38.5, "PBE0-D3(BJ)": 44.6, "r²SCAN-D4": 33.3, "LC-ωPBE-D3(BJ)": 48.9, "CCSD(T)": 46.1, "ωB97M-V in C-PCM": 34.5}, "energy_without_thermal_terms_by_ωB97M-V_kJ_per_mol": -45.5, "centre": "Si2", "centre's_charge": 1.89, "centre's_neighbours": [{"atoms": "Si2–O6", "group": "O(Si), which leaves", "length_ang": 1.673, "bond_order": 0.64, "charge": -1.03, "hydrogen_bonds_accepted": 0}, {"atoms": "Si2–O1", "group": "OH", "length_ang": 1.635, "bond_order": 0.77, "charge": -0.92, "hydrogen_bonds_accepted": 0, "angle_from_the_leaving_atom": 99}, {"atoms": "Si2–O3", "group": "OH", "length_ang": 1.653, "bond_order": 0.73, "charge": -0.92, "hydrogen_bonds_accepted": 0, "angle_from_the_leaving_atom": 98}, {"atoms": "Si2–O4", "group": "O(Si)", "length_ang": 1.644, "bond_order": 0.68, "charge": -1.01, "hydrogen_bonds_accepted": 0, "angle_from_the_leaving_atom": 99}, {"atoms": "Si2–O9", "group": "OH", "length_ang": 2.428, "bond_order": 0.19, "charge": -0.9, "hydrogen_bonds_accepted": 2, "angle_from_the_leaving_atom": 177}]}, {"point": "intermediate 1", "what": "an adduct", "molecules": "Si₃H₉O₅⁻ + 3 H₂O", "free_energy_at_25_C_kJ_per_mol": {"ωB97M-V": -1.1, "PBE0-D3(BJ)": 8.4, "r²SCAN-D4": -0.2, "LC-ωPBE-D3(BJ)": 7.7, "CCSD(T)": 2.6, "ωB97M-V in C-PCM": -3.8}, "energy_without_thermal_terms_by_ωB97M-V_kJ_per_mol": -93.2, "centre": "Si2", "centre's_charge": 1.85, "centre's_neighbours": [{"atoms": "Si2–O6", "group": "O(Si), which leaves", "length_ang": 1.793, "bond_order": 0.51, "charge": -1.02, "hydrogen_bonds_accepted": 1}, {"atoms": "Si2–O1", "group": "OH", "length_ang": 1.701, "bond_order": 0.65, "charge": -0.89, "hydrogen_bonds_accepted": 1, "angle_from_the_leaving_atom": 89}, {"atoms": "Si2–O3", "group": "OH", "length_ang": 1.7, "bond_order": 0.65, "charge": -0.88, "hydrogen_bonds_accepted": 1, "angle_from_the_leaving_atom": 90}, {"atoms": "Si2–O4", "group": "O(Si)", "length_ang": 1.746, "bond_order": 0.56, "charge": -1.04, "hydrogen_bonds_accepted": 0, "angle_from_the_leaving_atom": 178}, {"atoms": "Si2–O8", "group": "OH", "length_ang": 1.685, "bond_order": 0.69, "charge": -0.91, "hydrogen_bonds_accepted": 0, "angle_from_the_leaving_atom": 89}]}, {"point": "saddle 2", "what": "Between the two ends of its descents, Si2–O6 breaks.", "unstable_mode_per_cm": "177i", "that_mode_mostly_changes": ["Si2–O6"], "free_energy_at_25_C_kJ_per_mol": {"ωB97M-V": 24.9, "PBE0-D3(BJ)": 30.6, "r²SCAN-D4": 23.4, "LC-ωPBE-D3(BJ)": 35.1, "CCSD(T)": 29.8, "ωB97M-V in C-PCM": 23.3}, "energy_without_thermal_terms_by_ωB97M-V_kJ_per_mol": -60.8, "centre": "Si2", "centre's_charge": 1.89, "centre's_neighbours": [{"atoms": "Si2–O6", "group": "O(Si), which leaves", "length_ang": 2.317, "bond_order": 0.22, "charge": -1.06, "hydrogen_bonds_accepted": 1}, {"atoms": "Si2–O1", "group": "OH", "length_ang": 1.661, "bond_order": 0.7, "charge": -0.89, "hydrogen_bonds_accepted": 1, "angle_from_the_leaving_atom": 79}, {"atoms": "Si2–O3", "group": "OH", "length_ang": 1.662, "bond_order": 0.7, "charge": -0.88, "hydrogen_bonds_accepted": 1, "angle_from_the_leaving_atom": 79}, {"atoms": "Si2–O4", "group": "O(Si)", "length_ang": 1.661, "bond_order": 0.65, "charge": -1.03, "hydrogen_bonds_accepted": 0, "angle_from_the_leaving_atom": 174}, {"atoms": "Si2–O8", "group": "OH", "length_ang": 1.647, "bond_order": 0.75, "charge": -0.9, "hydrogen_bonds_accepted": 0, "angle_from_the_leaving_atom": 87}]}, {"point": "the products' complex", "molecules": "Si₂H₆O₄ + SiH₃O⁻ + 3 H₂O", "free_energy_at_25_C_kJ_per_mol": {"ωB97M-V": -14.8, "PBE0-D3(BJ)": -19.7, "r²SCAN-D4": -26.5, "LC-ωPBE-D3(BJ)": -9.1, "CCSD(T)": -12.5, "ωB97M-V in C-PCM": -21.9}, "energy_without_thermal_terms_by_ωB97M-V_kJ_per_mol": -90.3, "centre": "Si2", "centre's_charge": 1.92, "centre's_neighbours": [{"atoms": "Si2–O6", "group": "O(Si), which leaves", "length_ang": 3.636, "bond_order": 0, "charge": -1.03, "hydrogen_bonds_accepted": 3}, {"atoms": "Si2–O1", "group": "OH", "length_ang": 1.636, "bond_order": 0.75, "charge": -0.95, "hydrogen_bonds_accepted": 0}, {"atoms": "Si2–O3", "group": "OH", "length_ang": 1.635, "bond_order": 0.76, "charge": -0.95, "hydrogen_bonds_accepted": 0}, {"atoms": "Si2–O4", "group": "O(Si)", "length_ang": 1.636, "bond_order": 0.69, "charge": -1.03, "hydrogen_bonds_accepted": 0}, {"atoms": "Si2–O8", "group": "OH", "length_ang": 1.625, "bond_order": 0.79, "charge": -0.96, "hydrogen_bonds_accepted": 0}]}], "barrier": {"at_25_C_kJ_per_mol": {"ωB97M-V": 53.6, "PBE0-D3(BJ)": 62.0, "r²SCAN-D4": 54.5, "LC-ωPBE-D3(BJ)": 58.4, "CCSD(T)": 58.4, "ωB97M-V in C-PCM": 51.9}, "range_over_the_methods_kJ_per_mol": 10.1, "that_range_as_percent_of_ωB97M-V's_barrier": 19, "by_ωB97M-V_it_runs": "from the reactants' complex to saddle 1", "its_parts_by_ωB97M-V_kJ_per_mol": {"energy_in_a_vacuum": 36.5, "the_continuum": 12.4, "zero_point_energy": -1.4, "thermal_enthalpy": -3.7, "minus_T_times_entropy": 9.9}, "the_same_rise_by_the_structures'_B3LYP-D4_kJ_per_mol": 72.9}, "rates": [{"celsius": 25, "barrier_by_ωB97M-V_kJ_per_mol": 53.6, "log10_of_the_rate_per_second_with_1_mol_per_L_of_etchant": {"ωB97M-V": 3.4, "PBE0-D3(BJ)": 1.9, "r²SCAN-D4": 3.2, "LC-ωPBE-D3(BJ)": 2.6, "CCSD(T)": 2.6, "ωB97M-V in C-PCM": 3.7}, "log10_of_the_dilute_rate_constant_from_the_separate_reactants_by_ωB97M-V_L_per_mol_s": 6.0}, {"celsius": 80, "barrier_by_ωB97M-V_kJ_per_mol": 54.8, "log10_of_the_rate_per_second_with_1_mol_per_L_of_etchant": {"ωB97M-V": 4.8, "PBE0-D3(BJ)": 3.5, "r²SCAN-D4": 4.6, "LC-ωPBE-D3(BJ)": 3.8, "CCSD(T)": 4.1, "ωB97M-V in C-PCM": 5.0}}], "net_reaction": {"about": "That bond's reaction with the neutral reagent, between separate molecules in the continuum with no explicit water, each at 1 mol/L but for water, which is pure. Against eight measured equilibria, ωB97M-V's net reactions are 28 kJ/mol (109%) too favourable for the four in which HF replaces a borate's OH, and 6 (47%) off on average for the rest.", "smiles": "O + O[Si](O)(O[SiH3])O[SiH3] >> O[SiH3] + O[Si](O)(O)O[SiH3]", "free_energy_at_25_C_kJ_per_mol": {"ωB97M-V": 6.2, "PBE0-D3(BJ)": 7.0, "r²SCAN-D4": 5.2, "LC-ωPBE-D3(BJ)": 8.9, "CCSD(T)": 8.4, "ωB97M-V in C-PCM": 6.6}, "energy_without_thermal_terms_by_ωB97M-V_kJ_per_mol": 19.2}, "starts_in_the_search": 9082, "series": ["Si–OSiH₃, with OH or OSiH₃ on the centre, in which what changes is the number of OSiH₃ groups on the centre", "Si(OSiH₃)–OSiH₃, with OH or F on the centre, in which what changes is the number of F groups on the centre", "Si(OSiH₃)(OH)₂–OSiH₃ with each etchant"], "structures_ang": {"the separate cluster": ["O -2.441 0.734 0.450", "Si -0.810 0.674 0.385", "O -0.113 2.071 0.872", "O -0.294 0.429 -1.129", "Si 0.935 0.482 -2.228", "O -0.396 -0.566 1.340", "Si 0.429 -1.984 1.510", "H -2.897 1.464 0.005", "H -0.295 2.407 1.763", "H 0.892 1.777 -2.947", "H 2.237 0.339 -1.533", "H 0.745 -0.633 -3.183", "H 1.373 -1.848 2.644", "H 1.174 -2.278 0.263", "H -0.540 -3.069 1.789"], "the reactants' complex": ["O -1.287 -0.172 0.984", "Si -0.770 0.690 -0.238", "O 0.435 1.755 0.128", "O -0.232 -0.281 -1.473", "Si 1.017 -0.484 -2.514", "O -1.946 1.624 -0.929", "Si -2.729 1.815 -2.358", "O 2.489 -1.643 1.230", "O -0.501 0.455 3.412", "O -0.097 -2.486 1.284", "O 1.960 0.897 2.222", "H -0.591 -1.616 1.134", "H 1.040 1.485 0.867", "H 1.314 0.776 -3.242", "H 2.241 -0.913 -1.789", "H 0.640 -1.535 -3.489", "H -3.607 3.003 -2.246", "H -1.762 2.022 -3.466", "H -3.558 0.622 -2.667", "H 2.748 -1.547 0.301", "H -0.561 -0.358 3.936", "H -0.847 0.207 2.496", "H -0.339 -3.051 0.536", "H 1.562 -1.997 1.201", "H 2.216 0.002 1.894", "H 1.166 0.730 2.784"], "saddle 1": ["O -0.734 -1.367 0.438", "Si -1.011 0.238 0.578", "O -1.976 0.989 -0.535", "O 0.176 1.144 1.265", "Si 1.755 1.566 1.120", "O -2.095 0.211 1.851", "Si -2.132 0.834 3.364", "O -0.679 -0.945 -3.302", "O 0.464 0.339 -1.349", "O 0.395 -2.891 -1.617", "O 2.560 -1.166 -1.553", "H -0.068 -2.387 -2.323", "H -1.514 1.062 -1.386", "H 2.632 0.379 0.990", "H 2.113 2.279 2.372", "H 1.982 2.487 -0.019", "H -2.050 2.317 3.348", "H -3.419 0.437 3.987", "H -1.019 0.310 4.198", "H -1.635 -0.829 -3.197", "H 0.683 1.249 -1.596", "H 3.039 -1.140 -0.712", "H 1.281 -2.460 -1.589", "H -0.258 -0.378 -2.567", "H 1.779 -0.514 -1.439", "H -0.270 -1.766 -0.331"], "intermediate 1": ["O 0.839 -1.130 -0.091", "Si 0.719 0.559 0.080", "O -0.778 1.330 -0.151", "O 1.044 0.757 -1.624", "Si 1.495 -0.215 -2.843", "O 0.321 0.335 1.814", "Si 0.997 0.867 3.199", "O 2.063 1.472 0.525", "O -2.004 -1.239 1.918", "O -1.717 -2.108 -0.822", "O -2.408 0.310 -2.070", "H 0.812 -1.581 0.766", "H -1.276 1.404 0.676", "H 0.476 -1.250 -3.169", "H 2.781 -0.917 -2.575", "H 1.688 0.621 -4.059", "H 0.177 0.352 4.329", "H 1.017 2.352 3.297", "H 2.387 0.373 3.389", "H 2.562 1.787 -0.242", "H -1.195 -0.680 1.950", "H -2.012 -1.582 0.999", "H -2.076 -1.337 -1.317", "H -0.774 -1.869 -0.692", "H -1.835 0.760 -1.398", "H -3.304 0.629 -1.891"], "saddle 2": ["O 0.846 -1.108 0.013", "Si 0.909 0.540 -0.185", "O -0.522 1.381 -0.269", "O 1.312 0.594 -1.796", "Si 1.520 -0.387 -3.088", "O 0.147 0.367 1.996", "Si 0.634 0.901 3.431", "O 2.210 1.338 0.434", "O -2.189 -1.008 1.791", "O -1.714 -2.077 -0.875", "O -2.381 0.375 -2.049", "H 0.656 -1.305 0.947", "H -0.912 1.425 0.622", "H 0.293 -1.174 -3.370", "H 2.646 -1.331 -2.866", "H 1.828 0.462 -4.264", "H 0.857 -0.189 4.430", "H -0.317 1.866 4.065", "H 1.944 1.630 3.312", "H 2.224 1.478 1.393", "H -1.342 -0.499 1.899", "H -2.113 -1.410 0.902", "H -2.008 -1.284 -1.379", "H -0.774 -1.887 -0.683", "H -2.031 0.485 -2.946", "H -1.724 0.819 -1.464"], "the products' complex": ["O -0.240 -1.879 -1.611", "Si 0.346 -0.363 -1.418", "O -0.894 0.701 -1.489", "O 1.358 -0.144 -2.684", "Si 1.956 -0.817 -4.058", "O 0.072 0.898 1.982", "Si 0.832 1.209 3.373", "O 1.214 -0.169 -0.058", "O -2.189 -0.435 1.855", "O -1.940 -2.652 0.326", "O -0.871 2.690 0.320", "H -0.866 -2.207 -0.911", "H -0.878 1.494 -0.887", "H 0.855 -1.148 -4.997", "H 2.711 -2.055 -3.743", "H 2.864 0.167 -4.691", "H 0.143 0.594 4.548", "H 0.924 2.675 3.657", "H 2.234 0.688 3.383", "H 0.776 0.239 0.768", "H -1.326 0.082 1.920", "H -2.810 0.171 1.424", "H -1.564 -3.342 0.893", "H -2.028 -1.852 0.912", "H -0.483 2.088 1.028", "H -0.197 3.367 0.159"]}, "run_times": ["search by a learned potential (OrbMol-v2) plus a model of solvation (26 atoms): 867 s on 32 vCPUs (AMD EPYC).", "convergence of saddles, with the descents to their ends, by B3LYP-D4 in C-PCM water, in PySCF, 2 runs (26 atoms): 757 to 872 s each on 8 vCPUs (AMD EPYC).", "relaxation of the lowest candidates by B3LYP-D4 in C-PCM water, in PySCF, 3 runs (26 atoms): 432 to 655 s each on 8 vCPUs (AMD EPYC).", "vibrations by B3LYP-D4 in C-PCM water, in PySCF, 6 runs (15 to 26 atoms): 145 to 1,413 s each on 16 vCPUs (AMD EPYC).", "search by a learned potential (OrbMol-v2) plus a model of solvation, 3 runs (11 to 15 atoms): 74 to 298 s each on 16 vCPUs (AMD EPYC).", "relaxation of the lowest candidates by B3LYP-D4 in C-PCM water, in PySCF, 5 runs (3 to 15 atoms): 17 to 315 s each on 4 vCPUs (AMD EPYC, Intel Xeon).", "vibrations by B3LYP-D4 in C-PCM water, in PySCF, 4 runs (3 to 12 atoms): 7 to 177 s each on 4 vCPUs (AMD EPYC).", "search by a learned potential (OrbMol-v2) plus a model of solvation, 2 runs (3 to 6 atoms): 10 to 18 s each on 4 vCPUs (AMD EPYC).", "def2-TZVPD single points in PySCF, in four functionals in SMD water, and in ωB97M-V also in C-PCM and a vacuum, 10 runs (3 to 26 atoms): 18 to 1,216 s each on 4 vCPUs (AMD EPYC)."]}